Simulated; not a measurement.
{"formula": "Ta2MnFe3", "space_group": "R-3m", "property": "orbital make-up of the electronic states", "method": {"name": "r²SCAN, with Löwdin's projections of the states", "program": "our DFT code", "known_error": "In our tests on 61 crystals, our DFT code and VASP agreed within 0.05 eV on a centre and 1 point on a share nine times in ten, but another choice of orbitals often changes a share by 10 to 60% of itself, and typically moves a centre by 0.1 eV, or by 0.3 for an early metal's d and 0.7 for a metal's p."}, "notes": ["Our DFT code projects the states on free atoms' orbitals, made orthogonal by Löwdin's method, and our own script averages over energy, so counts and shares are approximate.", "A shell's centre is the mean energy of the middle 80% of its filled states, over all its element's atoms, and its marks are the means around their 10% and 90% points. Its count includes its share of the bonds, so a formally empty shell has one too.", "Energies are from the Fermi level, and states are counted down to −12 eV, or −17 for Ta 5d. A shell may have gaps between its marks, so its centre is a mean and needn't be a level. Weight in a distant band can pull a mark far out, and the centre too.", "Densities of states are of both spins, and are converged to about 5%, except beside narrow peaks and in dips. Those at the Fermi level are averaged over about 0.1 eV, so beside a steep edge they take in its tail.", "The rest of the states lies in shells that aren't named, such as most elements' outer s, or in no orbital, as between the atoms. Most metals' empty p shells aren't projected on, so their neighbours' counts and shares take in part of that weight.", "These states are calculated without spin–orbit coupling, which would split Ta 5d.", "The remaining notes are on the crystal's structure and ground state.", "r²SCAN puts the magnetic metals Cr, Fe and Co too low in energy beside many of their compounds, so one that has been made can seem unstable, most of all where that element is among its competing phases.", "r²SCAN can give a metal moments that are too large, or that the real one lacks, and can choose the wrong order."], "structure": {"cell": {"a": 4.825, "c": 11.995}, "sites": [["Ta", "6c", 0, 0, 0.3754], ["Mn", "3a", 0, 0, 0], ["Fe", "9d", 0.5, 0, 0.5]], "relaxed_in": "r²SCAN", "starting_structure": "a calculated one from the Alexandria database"}, "values": {"filled_shells": {"Ta 5d": {"electrons_per_atom": 4.1, "centre_eV": -2.72, "lower_mark_eV": -5.0, "upper_mark_eV": -0.8}, "Mn 3d": {"electrons_per_atom": 5.8, "centre_eV": -2.32, "lower_mark_eV": -4.4, "upper_mark_eV": -0.9}, "Fe 3d": {"electrons_per_atom": 6.7, "centre_eV": -2.71, "lower_mark_eV": -4.6, "upper_mark_eV": -1.1}}, "states_at_the_fermi_level_per_eV_per_atom": 0.73, "mean_states_per_eV_per_atom_in_ranges_from_the_fermi_level": {"−1.5 to 0 eV": 0.93, "−0.3 to 0 eV": 0.6, "0 to 0.3 eV": 1.03, "0 to 1.5 eV": 1.05}, "shares_at_the_fermi_level_percent": {"Ta 5d": 40, "Fe 3d": 40, "Mn 3d": 13, "the rest": 8}, "states_at_the_fermi_level_per_eV_per_atom_of_its_element": {"Ta 5d": 0.88, "Mn 3d": 0.56, "Fe 3d": 0.58}}, "ground_state": {"method": "r²SCAN", "program": "our DFT code", "energy_above_hull_meV_per_atom": 18, "magnetic_order": "ferromagnetic"}, "notes_on_the_results": {"notes": ["Within 1.5 eV of the Fermi level the density of states, per eV and atom and averaged over about 0.1 eV, is highest (1.95) at −1.35 eV. Within 1.5 eV of the Fermi level it is lowest (0.53) at −0.50 eV."]}, "run_times": {"this_property": ["Our DFT code, r²SCAN single point with density of states (6 atoms, 9×9×9 k-mesh, 17×17×17 k-mesh for the density of states, spin-polarised): 31 s on 16 vCPUs (AMD EPYC)."]}}